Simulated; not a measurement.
{"formula": "Fe2CoNiN", "space_group": "P4/mmm", "property": "magnetic ground state among collinear orders", "method": {"name": "r²SCAN", "program": "dft", "known_error": "On metals of V to Ni other than oxides and halides in our tests, it told rightly whether a magnet has a net moment or is an antiferromagnet in 82 of 96, made strong magnets' net moments 14% too large on average, and gave moments to 13 of 22 that have no magnetic order. Its competing phases and elements may have used any of our builds. Put on one zero, their energies agreed within 0.13 meV per atom in nine of ten, but about one magnetic run in fifty ended in another state."}, "notes": ["The moments are spins alone, and a site's is that within a sphere whose radius is about 0.4 of its atom's shortest bond.", "Moments that are too large can reverse the polarisation's sign, as they do in iron.", "In our tests r²SCAN made most magnetic metals' net moments too large, a few by over half. A weak moment can be several times too large, and even a large one may not be real."], "caution": "Some of these results are doubtful; see the notes after them.", "values": {"magnetic_order": "ferromagnetic", "kind_of_order_is_decided_in_this_method": true, "net_moment_μB_per_formula_unit": 7.75, "magnetisation_T": 1.71, "site_moments_μB": {"Fe": 2.59, "Co": 2.07, "Ni": 0.36, "N": 0.06}, "spin_polarisation_at_fermi_level_percent": -55, "list_of_orders": [{"order": "parallel spins", "energy_meV_per_magnetic_atom": 0}, {"order": "spins opposed in 1/4 of the Co–Fe pairs at 2.64 Å, 1/4 of the Fe–Fe pairs at 2.69 Å and half of the bridged Fe–Fe pairs at 3.80 Å", "energy_meV_per_magnetic_atom": 137}, {"order": "spins opposed in 1/4 of the Co–Fe pairs at 2.64 Å, half of the Fe–Fe pairs at 2.69 Å and half of the bridged Fe–Fe pairs at 3.80 Å", "energy_meV_per_magnetic_atom": 153}, {"order": "spins opposed in half of the Co–Fe pairs at 2.64 Å, half of the Fe–Fe pairs at 2.69 Å and all of the bridged Fe–Fe pairs at 3.80 Å", "energy_meV_per_magnetic_atom": 223}, {"order": "Co opposed to Fe (spins opposed in all of the Co–Fe pairs at 2.64 Å, none of the Fe–Fe pairs at 2.69 Å and none of the bridged Fe–Fe pairs at 3.80 Å) (1.6 μB on Co)", "energy_meV_per_magnetic_atom": 307}]}, "structure": {"cell": {"a": 3.804, "c": 3.652}, "sites": [["Fe", "2e", 0, 0.5, 0.5], ["Co", "1a", 0, 0, 0], ["Ni", "1c", 0.5, 0.5, 0], ["N", "1d", 0.5, 0.5, 0.5]], "relaxed_in": "r²SCAN", "starting_structure": "a calculated one from the Alexandria database"}, "ground_state": {"method": "r²SCAN", "program": "dft", "energy_above_hull_meV_per_atom": 103}, "notes_on_the_results": {"notes": ["By their coarse meshes of k-points, the list's energies can be several meV off.", "The polarisation is averaged over about 0.1 eV, and is negative since it favours the minority spin.", "The pairs that N bridges at over 140° are Ni–N–Ni at 3.65 Å (180°); and Fe–N–Fe at 3.80 Å (180°).", "This is the lowest state found from 12 collinear starts. The list's distances and energies, per Fe or Co atom, are from rougher runs with fewer k-points, on the structure relaxed from parallel spins. With the two compared states relaxed and with the full k-points, the best other state (spins opposed in 1/4 of the Co–Fe pairs at 2.64 Å, half of Fe–Fe at 2.69 Å and half of bridged Fe–Fe at 3.80 Å) lies 104 meV per Fe or Co atom higher. The list leaves out further states, from +242 up.", "The best other state, which lay at +153 meV per Fe or Co atom in the rougher runs, has relaxed into a structure that differs from the ground state's by a strain of up to 1.1% and shifts of up to 0.17 Å. A start with parallel spins that is relaxed from there reaches no clearly lower form."]}}